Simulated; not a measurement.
{"formula": "Sr2CeThN4", "space_group": "P2/m", "property": "effective masses", "method": {"name": "r²SCAN without spin–orbit coupling or phonons, as the bare bands' conductivity masses, averaged over each edge's carriers at 300 K", "program": "The DFT code and BoltzTraP2 26.3.1"}, "notes": ["A carrier's mass is the harmonic mean over directions.", "The distance to the next band is the least at one k-point, among the states within 0.1 eV of the edge.", "In reality an actinide's 5f bands are much changed by spin–orbit coupling and by correlation, which are left out, so the figures for any edge that is made of them are only a rough guide.", "Coordinates of k are in the reciprocal axes of the conventional cell.", "The remaining notes are on the crystal's structure and ground state.", "The gap in r²SCAN is typically 20 to 30% too narrow, by our tests.", "With spin–orbit coupling a gap in r²SCAN is usually too narrow, so it needn't be nearer the real one than the gap without."], "caution": "Some of these results are doubtful; see the notes after them.", "values": {"electron_mass_mₑ": 6.0, "electron_masses_by_direction_mₑ": {"along b": 4.0, "at 5° from the normal to the ab plane": 6.3, "at 5° from a": 11}, "electron_density_of_states_mass_mₑ": 7.2, "effective_density_of_conduction_states_at_300_K_per_cm3": 4.9e+20, "conduction_bottom_at": "zone-boundary point k = (0.5, 0.5, −0.5)", "distance_to_the_next_conduction_band_eV": 0.04, "hole_mass_mₑ": 1.1, "hole_masses_by_direction_mₑ": {"along b": 0.84, "at 8° from the normal to the bc plane": 0.94, "at 8° from c": 1.8}, "hole_density_of_states_mass_mₑ": 1.3, "effective_density_of_valence_states_at_300_K_per_cm3": 3.8e+19, "valence_top_at": "zone-boundary point k = (0.5, 0.5, −0.5)", "distance_to_the_next_valence_band_eV": 0.0}, "structure": {"cell": {"a": 6.376, "b": 3.685, "c": 6.4, "beta": 109.38}, "sites": [["Sr", "1a", 0, 0, 0], ["Sr", "1e", 0.5, 0.5, 0], ["Ce", "1f", 0, 0.5, 0.5], ["Th", "1g", 0.5, 0, 0.5], ["N", "2m", 0.233, 0, 0.7082], ["N", "2n", 0.2599, 0.5, 0.2902]], "relaxed_in": "r²SCAN", "starting_structure": "a calculated one from the Alexandria database"}, "ground_state": {"method": "r²SCAN", "program": "dft", "energy_above_hull_meV_per_atom": 5, "magnetic_order": "none"}, "notes_on_the_results": {"notes": ["The conduction band may be cerium's 4f, which r²SCAN misplaces."], "on_the_method": {"known_error": "We have no test on bands as narrow as its electrons', whose masses depend strongly on the functional, and whose real carriers often hop as small polarons."}}, "run_times": {"this_property": ["r²SCAN single point with band energies (8 atoms, 54 k-points, bands at 113 k-points): 23 s on 4 vCPUs (Intel Xeon).", "r²SCAN single point with band energies, 4 runs (8 atoms, 54 k-points): from 10 s (bands at 262 k-points) to 17 s (bands at 320 k-points) on 16 vCPUs (Intel Xeon), summing to 58 s.", "BoltzTraP2, band interpolation and Boltzmann transport (8 atoms, 10 bands, 637 irreducible k-points): 11 s on 4 vCPUs (AMD EPYC).", "Together these used 18 vCPU-minutes."]}}